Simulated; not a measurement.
{"step": "Rh(MeCp)(chd)* → Rh(chd)* + (MeCp)*", "covered_by": "NH*, 9 in the cell, or 5.7 a nm²", "abbreviations": {"MeCp": "methylcyclopentadienyl, C6H7", "chd": "1,3-cyclohexadiene, C6H8"}, "face": "Rh(111)", "about": "Part of a network of reactions for the thermal atomic layer deposition of Rh on itself. The slab was cut from the crystal at rev-vdW-DF2's lattice (a = 3.811 Å), and is 6.6 Å thick, with its lowest 50% of atoms held. In rev-vdW-DF2's tests of this slab with Cl, CO and an adatom, a finer k-mesh than the energies' moved an energy of adsorption by up to 0.01 eV (0.6%), a wider cell (where the site was the same) by 0.04 eV (2.1%), and more held layers by 0.06 eV (3.0%), where the percentages are of those energies' mean size. The clean slab has no moment in rev-vdW-DF2, but r²SCAN+rVV10 has a magnetic state that is 3 meV an atom lower, which isn't used.", "method": "Plane-wave PAW DFT in our DFT code. rev-vdW-DF2 made the structures and vibrations, from starts that learned potentials proposed, and r²SCAN+rVV10, optB88-vdW and RPBE are single points on those structures. optB88-vdW is close kin to rev-vdW-DF2, so their agreement shows little. RPBE has no dispersion, so it binds large fragments too weakly, to the slab and to each other. A star marks what is adsorbed. Energies are electronic, with no zero-point energy unless they say so. PET-MAD ran with D3 dispersion. The slab is Rh100, with its lowest 50 atoms held, in a cell of 1.57 nm² by 27.5 Å, with a dipole correction. Its k-mesh is 2×2 shifted for structures and 3×3 for energies, which are extrapolated from a Gaussian smearing of 0.2 eV. Each energy had a search for lower electronic states. rev-vdW-DF2's also tested for a magnet, and the other methods have spin only where it found one. In a bond or a structure the slab's atoms are marked (s) and the layer's (l), and z is from the slab's highest atom under the layer alone. Atoms count as bonded within 1.22 times the sum of their covalent radii plus 0.1 Å, and hollows of different stacking aren't told apart. Wavenumbers are with the slab held still, so by the reduced mass the stretch of a bond to one of its atoms is too low, by up to about half where that atom is much the lighter. The layer is held still too, so the stretch of a heavy atom's bond to one of its light atoms can be several times too low. The layer's copies are spectators, and whatever the equation names is added to them. Every structure has that same count, which stay whole on the slab but are arranged anew, and its energy is taken against the layer alone, as its own search arranged it, which needn't be the lowest way. What is added can squeeze the spectators into the rest of a small cell, which can cost more than on a wide face at this coverage. Only a metal atom that is added, bare or in a complex, may bond to spectators, and not if one of its ligands is their like. Any other bond to one counts as another species, and so as another step. Whether such a layer would form, or last at a process's temperature, isn't tested here. Each reactant and product is at its lowest found, in a cell of its own with the whole layer. But Rh(MeCp)(chd)* was sought by landing the free molecule, so a lower form may lie behind a barrier. A path may pass through such a form, and the values still count from the given one.", "the_layer_alone_in_rev-vdW-DF2": {"copies_by_their_bonds": {"N to 3 Rh": 9}}, "search": "The learned potential PET-MAD began 32 scans, tried tops in 144 further arrangements of the spectators, and refined the lowest. Another search began from a low pose of Rh(MeCp)(chd)* that DFT had relaxed. DFT tried only the lowest few paths, and a lower one may exist. Moves between sites, of the spectators too, are taken to be faster than the step.", "known_errors": ["Against 15 barriers of small molecules on Ru, Rh, Ir and NiAl, derived from measurements (three are those of functionals that match molecular beams, one of them RPBE), the mean absolute error was 0.41 eV (46% of the mean size) in rev-vdW-DF2, 0.50 (55%) in r²SCAN+rVV10, 0.35 (39%) in optB88-vdW and 0.16 (18%) in RPBE. On average rev-vdW-DF2 put the 7 from the gas 0.56 eV (77%) too low, the 5 splittings on the surface 0.29 eV (31%) too low and the 3 recombinations 0.28 eV (22%) too high. In rev-vdW-DF2, 29 differences between them of over 0.2 eV (0.87 on average) were 58% off, and 86% had the right sign. So rev-vdW-DF2 missed our pass mark (0.2 eV and 25%, with differences under 50% off and 85% right in sign). RPBE met it. Trends between faces are barely tested. No measured case had a halogen, a precursor or a large ligand, or was on Mo or a silicide.", "In all 26 whole reactions that were checked against tabulated enthalpies (of metal halides, carbonyls and RuO₄), all four methods put the way from the gaseous precursor to the film too far uphill, by a mean 1.6 to 1.9 eV a molecule (47% to 57% of the mean size). Their spread doesn't show this error, and how it's shared among the steps is unknown.", "That check is of clean faces. Among spectators only two values were checked, water's binding among O on Ru and CO's barrier to burning among O on Rh (with 0.44 of a layer, against the measured 0.5), and the mean absolute error was 0.18 eV (20% of the mean size) in rev-vdW-DF2, 0.33 (37%) in r²SCAN+rVV10, 0.18 (21%) in optB88-vdW and 0.27 (30%) in RPBE. These are too few for a pass.", "A lower arrangement may exist. A fragment that is no step's reactant has seldom had such a start.", "Of 161 random states and tops on covered faces, a search twice as long from another seed found one lower by over 0.1 eV for 29 (18%), by 1.12 eV at most, and only a higher one for 25. It found one for 1 of the 2 that had none.", "In 14 random cases with no spin in the narrower cells, VASP's r²SCAN+rVV10 gave the saddles' heights over their two ends within 0.008 eV of this program's on average (1.0% of their mean size), and 0.04 eV at worst."], "outcome": "The top is a saddle that was converged on DFT's forces, with a negative curvature along its mode. DFT relaxations from its two sides gave the structures before and after it. Those could stop at 0.05 eV/Å, so either may be a shelf and no true minimum. It's the highest point of a path of several stages, not all of which DFT followed.", "top_above_the_reactants_eV": {"covered": {"rev-vdW-DF2": 1.59, "r²SCAN+rVV10": 1.52, "optB88-vdW": 1.52, "RPBE": 2.45, "range": "0.93 eV, 53% of their mean size (0.07 eV without RPBE)"}}, "top_above_the_free_molecule_eV": {"covered": {"rev-vdW-DF2": 0.66, "r²SCAN+rVV10": 0.38, "optB88-vdW": 0.38, "RPBE": 2.83, "range": "2.45 eV, 231% of their mean size (0.28 eV without RPBE)", "signs": "agree"}}, "rates": {"about": "By transition-state theory, at kT/h over the highest in free energy of the top and the two sides, with no tunnelling, diffusion or count of equivalent paths. Where two fragments meet, a constant is per site, and is to be multiplied by both coverages. The adsorbate's atoms vibrate harmonically on a rigid slab, with imaginary modes and those under 50 cm⁻¹ raised to that, which understates the entropy of what is loosely bound. They leave out the layer's own vibrations and the entropy of its arrangements. The products apart have no energy here, so no rise to them is counted.", "°C": [200, 300, 400], "forward": {"rev-vdW-DF2_zero_point_change_to_the_top_eV": -0.03, "rev-vdW-DF2_prefactor_over_the_top_at_300_°C_per_s": "1.5e+12", "log10_rate_constant_per_s": {"rev-vdW-DF2": [-4.5, -1.5, 0.5], "r²SCAN+rVV10": [-3.8, -0.9, 1.1], "optB88-vdW": [-3.7, -0.9, 1.1], "RPBE": [-13.7, -9.1, -5.9], "range": [10.0, 8.2, 7.0], "range_without_RPBE": [0.8, 0.6, 0.6]}}, "from_the_gas": {"about": "Of an ideal gas that is trapped at every collision, and then either leaves or takes this step, on 15 sites a nm². It assumes a free way to where the path begins, which may be a ready hole in the layer, so the real chance may be orders of magnitude lower.", "collisions_per_site_and_s_at_10_Pa": [5000.0, 4500.0, 4200.0], "log10_chance_per_collision_if_the_way_in_is_free": {"rev-vdW-DF2": [-13.0, -11.6, -10.6], "r²SCAN+rVV10": [-10.0, -9.1, -8.5], "optB88-vdW": [-10.1, -9.2, -8.5], "RPBE": [-36.1, -30.7, -26.9], "range": [26.1, 21.6, 18.4], "range_without_RPBE": [3.0, 2.5, 2.1]}}}, "in_rev-vdW-DF2": {"apart": {"Rh(MeCp)(chd)*": "no bond to the slab"}, "along_the_path": {"before": {"eV_against_the_top_on_the_structures_mesh": -0.1, "parting_Rh1–C7_Å": 2.36, "bonded": "Rh to 2 Rh; Rh to a spectator's N"}, "top": {"eV_against_the_top_on_the_structures_mesh": 0.0, "parting_Rh1–C7_Å": 2.95, "bonded": "Rh to 3 Rh; Rh to a spectator's N"}, "after": {"eV_against_the_top_on_the_structures_mesh": -0.7, "parting_Rh1–C7_Å": 4.32, "bonded": "Rh to 3 Rh; C to 1 Rh; Rh to a spectator's N"}}, "at_the_top": {"bonds_to_the_slab_Å": {"Rh1–Rh(s)": [2.75, 2.87, 2.95]}, "own_bonds_Å": {"C2–C6": 1.5, "C6–C7": 1.43, "C7–C9": 1.44, "C9–C11": 1.39, "C6–C13": 1.4, "C11–C13": 1.44, "Rh1–C15": 2.13, "Rh1–C17": 2.1, "C15–C17": 1.44, "Rh1–C19": 2.25, "C17–C19": 1.41, "C19–C21": 1.51, "C21–C24": 1.54, "Rh1–C27": 2.2, "C15–C27": 1.42, "C24–C27": 1.51}, "bader_charge_e": 0.06, "bader_charges_e": {"Rh1": 0.46, "C2": 0.01, "C6": -0.03, "C7": -0.1, "C9": -0.1, "C11": -0.09, "C13": -0.09, "C15": -0.11, "C17": -0.09, "C19": -0.06, "C21": 0.05, "C24": 0.06, "C27": -0.08}, "work_function_eV": {"the_layer_alone": 3.68, "with_it": 3.81}, "wavenumbers_cm-1": "56i 42 52 69 88 101 103 127 131 135 147 158 216 242 246 265 299 322 358 463 526 546 570 591 594 614 665 687 726 760 795 799 803 823 843 881 893 901 919 958 966 986 988 1005 1006 1029 1053 1071 1116 1129 1155 1193 1213 1227 1256 1281 1299 1324 1351 1363 1379 1386 1413 1429 1433 1453 1458 1464 1490 2890 2901 2915 2939 2954 2977 2991 3022 3062 3075 3097 3111 3114 3126 3222", "to_the_nearest_spectators_Å": ["Rh1–N(l) 2.01", "H18–H(l) 2.01", "H16–N(l) 2.31"]}}, "notes": ["Rh(MeCp)(chd)* is bound differently on the clean face (C to 1 Rh (×4)), so the two faces' values are of unlike states.", "The clean face's top is no saddle.", "The two faces' tops are bound in unlike ways, so their difference includes a change of path.", "In RPBE the reactant lies above the free molecule at this structure, so barriers and rates from that state mean little there."], "run_times": ["a search for a fragment's layers with the learned potential PET-MAD (162 atoms): 2,649 s on 16 vCPUs (AMD EPYC).", "anneals by molecular dynamics, and relaxations with a learned potential, and not DFT (118 atoms): 111 s on one shared H100.", "relaxations with a learned potential, and not DFT (118 atoms): 1 s on one shared H100.", "rev-vdW-DF2 relaxation of a slab in our DFT code, 4 runs (118 atoms): 83 to 121 s each on 16 vCPUs (AMD EPYC).", "rev-vdW-DF2 single point on a slab in our DFT code, with a search for lower electronic states, 4 runs (118 to 146 atoms): 78 to 1,824 s each on 16 vCPUs (AMD EPYC, Intel Xeon).", "a search for a fragment's poses with the learned potential PET-MAD (128 atoms): 1,132 s on 16 vCPUs (AMD EPYC).", "a search for a step's saddles with the learned potential PET-MAD, 3 runs (128 to 146 atoms): 2,996 to 6,460 s each on 16 vCPUs (AMD EPYC, Intel Xeon).", "a search for a fragment's poses among spectators with the learned potential PET-MAD (146 atoms): 641 s on 16 vCPUs (Intel Xeon).", "rev-vdW-DF2 search for a saddle and its ends in our DFT code, with the learned potential PET-MAD choosing the steps, 2 runs (146 atoms): 5,118 to 13,146 s each on 16 vCPUs (AMD EPYC).", "r²SCAN+rVV10 single point on a slab in our DFT code, with a search for lower electronic states, 2 runs (118 to 146 atoms): 411 to 1,330 s each on 16 vCPUs (AMD EPYC, Intel Xeon).", "optB88-vdW single point on a slab in our DFT code, with a search for lower electronic states, 2 runs (118 to 146 atoms): 148 to 256 s each on 16 vCPUs (AMD EPYC, Intel Xeon).", "RPBE single point on a slab in our DFT code, with a search for lower electronic states, 2 runs (118 to 146 atoms): 116 to 196 s each on 16 vCPUs (AMD EPYC, Intel Xeon).", "rev-vdW-DF2 force constants of an adsorbate by finite differences in our DFT code, 5 runs (146 atoms): 1,690 to 2,802 s each on 16 vCPUs (Intel Xeon)."]}